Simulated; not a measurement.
{"formula": "NiPd5", "space_group": "R32", "property": "electric field gradients and quadrupole couplings", "method": {"name": "r²SCAN", "program": "our DFT code", "known_error": "In our tests on 74 crystals, none a known magnet or with a U, 83 quadrupole couplings lay typically 10% from the measured ones, but small ones can be far off, and in four salts with nearly degenerate d orbitals Fe's Mössbauer splittings were mostly 1.6 to 3 times too large."}, "notes": ["The gradients are for atoms at rest. Vzz is the tensor's principal value of largest size. A coupling is the size of eQVzz/h, for the isotope's tabulated quadrupole moment Q (Stone, IAEA, INDC(NDS)-0833, 2021). A site's number counts its element's sites in the structure's order.", "The gradient at Ni is less sure than the known error says. In our repeats of gradients over 0.3 × 10²¹ V/m² that passed our other checks, our DFT code's and VASP's sizes differed by over a quarter at 17 of 48 sites of Ni and 12 of 44 of Ir, against 4% of all others.", "The gradients are those of the magnetic state, whose order, uneven filling of the orbitals or slight distortion can give a site a gradient or an asymmetry that the structure's symmetry forbids. Where it makes a site's atoms differ, the largest is given. An NQR line leaves out the hyperfine field of that order, which would split it.", "The remaining notes are on the crystal's structure and ground state.", "r²SCAN can give a metal moments that are too large, or that the real one lacks, and can choose the wrong order."], "caution": "Some of these results are doubtful; see the notes after them.", "structure": {"cell": {"a": 4.696, "c": 13.627}, "sites": [["Ni", "3a", 0, 0, 0], ["Pd", "6c", 0, 0, 0.3331], ["Pd", "9e", 0.3354, 0, 0.5]], "relaxed_in": "r²SCAN", "starting_structure": "a calculated one from the Alexandria database"}, "values": {"sites": {"Ni": {"Vzz_1e21_V_per_m2": 4.79, "asymmetry": 0.0, "Vzz_axis": "along c", "isotope": "61Ni", "quadrupole_coupling_size_MHz": 18.8, "highest_NQR_line_MHz": 9.38}, "Pd1": {"Vzz_1e21_V_per_m2": -1.96, "asymmetry": 0.0, "isotope": "105Pd", "quadrupole_coupling_size_MHz": 31.2, "highest_NQR_line_MHz": 9.36}, "Pd2": {"Vzz_1e21_V_per_m2": -2.14, "asymmetry": 0.08, "isotope": "105Pd", "quadrupole_coupling_size_MHz": 34.2, "highest_NQR_line_MHz": 10.2}}}, "ground_state": {"method": "r²SCAN", "program": "our DFT code", "energy_above_hull_meV_per_atom": 58, "magnetic_order": "ferromagnetic", "kind_of_order_is_decided_in_this_method": false}, "notes_on_the_results": {"notes": ["By Löwdin's projections, Ni's d orbitals hold 8.63 electrons, and dxy + dx²−y² − (dxz + dyz)/2 − dz² is +0.16, with z along the axis of Vzz. These counts move charge from anions to cations, so they compare only between sites with like neighbours, and to about 0.03 electron. A positive imbalance makes Vzz more positive, but uneven p orbitals, which aren't counted, often outweigh it.", "The gradient at Pd1 and Pd2 is what is left of large parts that cancel. In our repeats of gradients over 0.3 × 10²¹ V/m² that passed our other checks, our DFT code's and VASP's sizes differed by over a quarter at 3 of 36 sites of Pd and 12 of 55 of Pt.", "At Pd1 and Pd2, a coarser mesh of k-points may change the gradient by up to a quarter, or by 0.04 × 10²¹ V/m² where it is small.", "The remaining notes are on the crystal's structure and ground state.", "Another structure of this formula, one from Alexandria in space group P4/mmm, lies 54 meV per atom below the crystal.", "The magnetic order is undecided, since the lowest states are too close to rank with confidence."]}, "run_times": {"this_property": ["Our DFT code, r²SCAN single point with electric field gradients, 2 runs (6 atoms, spin-polarised): 89 s (2,646 k-points) and 2.3 min (5,488 k-points) on 16 vCPUs (AMD EPYC).", "Our DFT code, r²SCAN single point (6 atoms, 1,600 k-points, spin-polarised): 58 s on 16 vCPUs (AMD EPYC).", "Together these used 76 vCPU-minutes."]}}